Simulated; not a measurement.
{"material": "amorphous SiO₂/largely crystalline HfO₂ with an oxide layer of 50% Nb and 50% Sc, at 10.9×10¹⁴ cations/cm²", "family": "thinner and thicker dipole layers between amorphous silica and largely crystalline hafnia", "design": {"dopant": "Nb", "codopant": "Sc", "share": 50, "cations": 12}, "added_cations_1e14_per_cm2": {"Nb": 5.44, "Sc": 5.44}, "method": "Learned potentials made this structure. NEP89 quenched the two films, and PET-MAD relaxed them, and then, with every mass set to 25 u, melted the middle of the stack at 5000 K, held it at 3200 K for 4.5 ps, cooled it to 1400 K in 9 ps and then to 100 K, and relaxed it. r²SCAN at 500 eV (PAW, Γ point, dipole correction) then relaxed it for up to 12 steps, towards 0.12 eV/Å. Atoms tagged 0 stayed where the potentials put them, and those tagged 2 moved as one body. The undoped stacks' and crystalline oxides' values were calculated beforehand in the DFT code, with the same PAW files. A threshold shift is the vacuum step of a blank, which is the same stack with a layer of HfO₂, less this stack's. The blank's layer has as many cations as this one. What HSE06 adds to the blank is taken from a blank with eight. No cell was tested for whether bonds still join the silica to the hafnia.", "check_against_measurements": "At this dose the method failed its check. With La, Al and Y, mean shifts from the blank were 0.37 V off, where predicting no shift gives 0.29, though the three came out in the measured order. From the stack with no layer, which wasn't the check's zero, they were 0.20 V off. The measured values were interpolated or scaled from other doses, and the other elements and quantities are unchecked at this one. No measured shift was compared for Nb. Measured with Sc alone, in other stacks: −0.05 V for a whole film of its oxide, with fixed charge taken out (Adachi et al., ECS Transactions 11(4), 157, 2007).", "limits": "There is no silicon channel, gate metal or fixed charge, and the layer was put at the interface by hand. The potentials have no explicit long-range electrostatics. PET-MAD's energies favour large dipoles more than r²SCAN's do, so it probably exaggerates differences between layers. The slab's free faces can set its gap. The melt's height is fixed by an assumed volume for each oxide, which the added thickness mostly repeats.", "note": "This is one small glass. Its step scatters from glass to glass by 0.6 to 1.2 V, depending on the layer, so only the mean of many is a prediction. A state's shares are as the DFT code divides it among the atoms, and another division would give other shares.", "zero_of_the_shifts": "The blank only adds HfO₂ to HfO₂, which should shift nothing, yet its vacuum step lies 0.41 ± 0.05 V from that of the stack with no layer, for an unknown cause. So the zero of these shifts is unsure by about that much, and those from the blank were mostly more negative than the measured ones. This layer's mean shift is negative from the blank and positive from the stack with no layer, so the calculation doesn't show which way it moves a threshold.", "threshold_shift_of_all_cells_V": {"mean": -0.199, "standard_error": 0.065, "cells": 128, "mean_from_the_stack_with_no_layer": 0.211}, "r2SCAN": {"vacuum_step_hafnia_less_silica_eV": -2.377, "slab_gap_eV": 2.894, "highest_filled_state_shares": {"Si": 0.04, "O": 0.96, "Hf": 0.0, "Nb": 0.0, "Sc": 0.0}, "lowest_empty_state_shares": {"Si": 0.01, "O": 0.32, "Hf": 0.0, "Nb": 0.64, "Sc": 0.03}, "threshold_shift_V": 0.615, "largest_force_left_eV_per_angstrom": 0.112, "dopants": {"Nb": {"effective_coordination_number": 4.59, "oxygen_bond_angstrom": 1.914, "share_of_its_oxygens_on_Si": 0.32, "share_of_its_oxygens_on_Hf": 0.24}, "Sc": {"effective_coordination_number": 4.95, "oxygen_bond_angstrom": 2.071, "share_of_its_oxygens_on_Si": 0.32, "share_of_its_oxygens_on_Hf": 0.5}}, "Si_O_Si_bridges": 42, "oxygens_on_one_Si": 13, "O_O_bonds": 0}, "structure_from_the_learned_potentials": {"cell_angstrom": [10.5, 10.5, 30.0], "elements": "Si O O Si O O O O O O O O O O Si O O O O Si O Si O Si O O O Si O O Si O Si Si O O O O O Si O O Si Si Si Si Si O O O O O O Si Si O O O Si Si Si Si O O O O O O Si Si O O O O Hf O O Hf Hf O O Hf O O O O O Hf Hf O O Hf Hf O O Hf O O O O O Hf O O O Hf Hf Hf O O Hf O O O Hf O O O O O O O O Hf O Hf Hf Hf Hf O O O O O O O O Hf Hf Hf Hf O O O O Nb Sc O Sc O O O O Sc Nb O O Sc O O Sc O O Nb O Sc Nb O O O O O O O O O O O Nb Nb", "tags": "100111110011010010000000101011011001100100010100000110010011110011111001221221222221111112221121211121212221121212221122112211212111221212221111111111111111111111111111111111111111", "positions_angstrom": [[4.93, 5.06, 9.518], [6.033, 1.217, 6.059], [3.886, 8.082, 8.375], [2.741, 2.246, 11.308], [1.596, 1.078, 11.55], [5.645, 5.975, 10.694], [10.324, 0.468, 9.337], [7.452, 3.298, 11.421], [4.447, 2.524, 7.786], [1.002, 2.716, 5.022], [4.22, 2.066, 11.89], [5.278, 3.57, 10.01], [8.086, 0.843, 7.745], [1.66, 7.869, 9.726], [3.244, 1.565, 8.315], [6.092, 9.52, 7.591], [9.84, 4.338, 11.538], [9.304, 9.105, 7.794], [6.905, 5.936, 5.788], [1.547, 9.244, 5.626], [5.449, 5.414, 8.038], [9.769, 4.477, 8.255], [0.288, 3.91, 7.155], [2.596, 6.413, 5.749], [6.275, 1.313, 10.799], [10.462, 9.365, 5.347], [7.957, 9.945, 10.026], [6.982, 0.121, 6.761], [2.138, 3.726, 11.798], [3.353, 5.303, 9.496], [2.14, 1.703, 5.637], [0.6, 6.636, 11.736], [3.293, 4.616, 17.471], [4.805, 9.402, 8.562], [7.857, 9.764, 5.693], [9.082, 3.352, 9.246], [3.71, 5.799, 12.419], [8.753, 5.523, 7.565], [1.642, 5.239, 5.151], [1.153, 8.206, 11.286], [5.622, 3.816, 5.886], [9.032, 7.354, 5.73], [8.516, 5.862, 6.001], [5.786, 2.806, 11.358], [4.952, 2.414, 6.235], [0.165, 0.576, 10.943], [9.152, 8.893, 6.159], [4.192, 6.049, 5.73], [2.104, 0.169, 5.085], [2.278, 7.878, 5.044], [9.487, 4.816, 5.14], [2.734, 2.201, 9.682], [2.213, 8.489, 12.485], [5.515, 5.344, 6.402], [2.284, 7.912, 8.126], [5.348, 9.454, 10.078], [2.138, 6.531, 7.304], [2.01, 1.713, 7.273], [8.921, 10.359, 8.766], [5.345, 5.591, 12.241], [10.164, 5.497, 12.589], [8.927, 3.13, 10.872], [3.814, 0.082, 8.153], [1.738, 9.137, 7.23], [0.234, 5.349, 9.19], [0.109, 9.456, 11.352], [6.53, 9.774, 12.396], [8.915, 6.247, 13.217], [6.552, 10.255, 10.825], [0.465, 4.179, 5.565], [3.65, 2.209, 5.288], [1.253, 10.394, 14.583], [7.3, 10.107, 24.911], [2.052, 3.096, 24.929], [7.595, 8.378, 20.792], [2.052, 10.1, 24.917], [4.496, 6.593, 24.978], [2.392, 8.28, 20.889], [5.925, 3.096, 23.437], [9.74, 3.1, 24.975], [7.3, 3.103, 24.905], [0.68, 10.101, 23.445], [9.741, 6.603, 24.969], [6.261, 8.73, 19.153], [8.878, 1.276, 19.064], [0.144, 8.172, 14.964], [0.969, 3.028, 21.33], [4.833, 2.98, 19.687], [7.456, 4.979, 20.773], [2.052, 6.603, 24.927], [4.496, 3.09, 24.972], [0.682, 3.102, 23.454], [2.246, 4.796, 20.844], [8.652, 3.185, 20.806], [10.065, 4.85, 23.159], [4.867, 10.17, 19.773], [2.088, 8.348, 22.965], [0.941, 10.052, 21.26], [6.202, 10.106, 21.334], [8.494, 5.32, 18.919], [7.336, 8.35, 22.96], [10.139, 6.653, 19.555], [10.063, 8.352, 23.153], [0.952, 6.641, 21.286], [2.091, 4.853, 22.972], [8.594, 8.351, 24.542], [3.344, 1.343, 24.55], [7.559, 1.373, 20.834], [3.506, 3.078, 21.208], [7.338, 4.858, 22.956], [2.299, 1.308, 20.892], [4.495, 10.093, 24.975], [6.185, 6.706, 21.098], [9.741, 10.101, 24.968], [8.591, 1.351, 24.539], [7.335, 1.351, 22.953], [1.068, 8.367, 19.34], [3.67, 1.273, 19.327], [10.064, 1.354, 23.155], [4.808, 1.344, 23.154], [3.485, 10.043, 21.227], [3.539, 6.225, 17.728], [4.814, 4.847, 23.162], [3.344, 8.343, 24.551], [6.184, 3.107, 21.298], [7.076, 4.97, 17.397], [8.592, 4.85, 24.542], [10.215, 10.042, 19.489], [5.926, 10.096, 23.443], [0.901, 1.311, 19.405], [2.416, 6.51, 14.552], [6.158, 1.343, 19.382], [2.088, 1.355, 22.965], [4.812, 8.344, 23.16], [8.621, 10.076, 14.281], [7.302, 6.602, 24.921], [8.715, 6.606, 21.1], [0.682, 6.601, 23.45], [5.931, 6.597, 23.448], [3.347, 4.844, 24.555], [10.243, 2.975, 19.588], [8.727, 10.161, 20.969], [5.992, 4.712, 19.268], [8.661, 5.372, 16.031], [8.972, 8.351, 19.222], [8.461, 1.691, 17.138], [1.689, 5.248, 10.338], [3.424, 6.472, 20.658], [6.713, 8.674, 16.992], [7.66, 0.019, 16.907], [10.409, 10.007, 17.321], [4.647, 3.799, 17.035], [9.803, 3.246, 17.639], [2.194, 7.726, 17.653], [1.886, 8.387, 14.45], [6.288, 1.581, 14.401], [2.766, 8.689, 16.043], [4.992, 6.849, 19.24], [3.5, 3.653, 14.484], [6.327, 5.005, 15.349], [0.074, 4.891, 16.687], [5.678, 9.449, 15.422], [9.572, 1.545, 15.648], [6.757, 10.319, 14.206], [9.566, 1.695, 11.406], [5.405, 3.285, 15.102], [2.543, 4.863, 13.593], [5.57, 4.005, 12.66], [0.644, 4.798, 19.539], [6.193, 6.535, 13.24], [1.967, 4.351, 16.622], [7.691, 7.847, 15.424], [0.568, 4.842, 13.776], [0.459, 6.601, 17.608], [3.164, 4.112, 19.045], [6.234, 6.758, 17.537], [3.674, 8.558, 19.105], [7.088, 2.912, 16.886], [10.178, 10.173, 15.463], [7.586, 6.276, 14.569]]}, "structure_after_r2SCAN": {"cell_angstrom": [10.5, 10.5, 30.0], "elements": "Si O O Si O O O O O O O O O O Si O O O O Si O Si O Si O O O Si O O Si O Si Si O O O O O Si O O Si Si Si Si Si O O O O O O Si Si O O O Si Si Si Si O O O O O O Si Si O O O O Hf O O Hf Hf O O Hf O O O O O Hf Hf O O Hf Hf O O Hf O O O O O Hf O O O Hf Hf Hf O O Hf O O O Hf O O O O O O O O Hf O Hf Hf Hf Hf O O O O O O O O Hf Hf Hf Hf O O O O Nb Sc O Sc O O O O Sc Nb O O Sc O O Sc O O Nb O Sc Nb O O O O O O O O O O O Nb Nb", "tags": "100111110011010010000000101011011001100100010100000110010011110011111001221221222221111112221121211121212221121212221122112211212111221212221111111111111111111111111111111111111111", "positions_angstrom": [[4.867, 4.998, 9.453], [6.033, 1.217, 6.059], [3.886, 8.082, 8.375], [2.742, 2.249, 11.32], [1.654, 1.016, 11.487], [5.456, 6.025, 10.589], [10.33, 0.474, 9.31], [7.484, 3.226, 11.462], [4.447, 2.524, 7.786], [1.002, 2.716, 5.022], [4.248, 2.156, 11.878], [5.382, 3.568, 9.959], [8.086, 0.843, 7.745], [1.6, 7.849, 9.641], [3.244, 1.565, 8.315], [6.092, 9.52, 7.591], [9.834, 4.348, 11.539], [9.304, 9.105, 7.794], [6.905, 5.936, 5.788], [1.547, 9.244, 5.626], [5.449, 5.414, 8.038], [9.769, 4.477, 8.255], [0.288, 3.91, 7.155], [2.596, 6.413, 5.749], [6.254, 1.284, 10.755], [10.462, 9.365, 5.347], [7.971, 9.94, 10.025], [6.982, 0.121, 6.761], [2.021, 3.654, 11.888], [3.276, 5.096, 9.422], [2.14, 1.703, 5.637], [0.558, 6.689, 11.699], [3.195, 4.873, 16.955], [4.805, 9.402, 8.562], [7.857, 9.764, 5.693], [9.068, 3.353, 9.244], [3.53, 5.71, 12.346], [8.753, 5.523, 7.565], [1.642, 5.239, 5.151], [1.136, 8.215, 11.163], [5.622, 3.816, 5.886], [9.032, 7.354, 5.73], [8.516, 5.862, 6.001], [5.826, 2.789, 11.304], [4.952, 2.414, 6.235], [0.196, 0.572, 10.905], [9.152, 8.893, 6.159], [4.192, 6.049, 5.73], [2.104, 0.169, 5.085], [2.278, 7.878, 5.044], [9.487, 4.816, 5.14], [2.758, 2.227, 9.691], [2.342, 8.52, 12.19], [5.515, 5.344, 6.402], [2.284, 7.912, 8.126], [5.347, 9.429, 10.075], [2.138, 6.531, 7.304], [2.01, 1.713, 7.273], [8.922, 10.358, 8.756], [5.158, 5.674, 12.124], [10.04, 5.613, 12.484], [8.948, 3.118, 10.864], [3.814, 0.082, 8.153], [1.738, 9.137, 7.23], [0.228, 5.324, 9.222], [0.093, 9.451, 11.311], [6.519, 9.739, 12.374], [8.698, 6.358, 12.888], [6.555, 10.229, 10.81], [0.465, 4.179, 5.565], [3.65, 2.209, 5.288], [1.331, 10.564, 14.067], [7.07, 10.393, 24.358], [1.822, 3.382, 24.375], [7.373, 8.667, 20.257], [1.822, 10.386, 24.363], [4.266, 6.879, 24.424], [2.138, 8.566, 20.336], [5.695, 3.382, 22.884], [9.51, 3.386, 24.421], [7.07, 3.389, 24.352], [0.45, 10.387, 22.892], [9.511, 6.889, 24.415], [6.015, 9.005, 18.689], [8.656, 1.616, 18.475], [0.252, 8.4, 14.752], [0.735, 3.31, 20.792], [4.591, 3.252, 19.084], [7.238, 5.238, 20.264], [1.822, 6.889, 24.374], [4.266, 3.377, 24.419], [0.452, 3.388, 22.9], [2.034, 5.079, 20.306], [8.422, 3.436, 20.336], [9.835, 5.137, 22.606], [4.602, 10.456, 19.219], [1.858, 8.634, 22.412], [0.715, 10.318, 20.692], [5.96, 10.417, 20.783], [8.325, 5.414, 18.465], [7.106, 8.636, 22.407], [9.923, 6.913, 18.981], [9.833, 8.638, 22.6], [0.714, 6.955, 20.747], [1.861, 5.139, 22.419], [8.364, 8.637, 23.989], [3.114, 1.629, 23.997], [7.309, 1.655, 20.26], [3.279, 3.37, 20.636], [7.108, 5.144, 22.403], [2.067, 1.611, 20.338], [4.265, 10.379, 24.422], [5.963, 6.998, 20.592], [9.511, 10.387, 24.415], [8.361, 1.637, 23.986], [7.105, 1.638, 22.4], [0.798, 8.615, 18.783], [3.412, 1.552, 18.768], [9.834, 1.64, 22.602], [4.578, 1.63, 22.6], [3.249, 10.34, 20.683], [3.435, 6.472, 17.211], [4.584, 5.133, 22.609], [3.114, 8.629, 23.997], [5.943, 3.362, 20.734], [6.829, 5.159, 16.962], [8.362, 5.137, 23.989], [10.018, 10.348, 18.901], [5.696, 10.383, 22.889], [0.644, 1.626, 18.899], [2.41, 6.708, 14.356], [5.912, 1.62, 18.803], [1.858, 1.642, 22.412], [4.582, 8.631, 22.606], [8.792, 10.255, 13.758], [7.072, 6.888, 24.368], [8.49, 6.926, 20.51], [0.452, 6.888, 22.897], [5.701, 6.883, 22.894], [3.117, 5.13, 24.002], [9.989, 3.308, 19.078], [8.492, 10.431, 20.356], [5.754, 5.031, 18.821], [8.463, 5.67, 15.645], [8.658, 8.628, 18.515], [8.544, 2.008, 16.484], [1.68, 5.171, 10.381], [3.191, 6.743, 20.109], [6.946, 8.899, 16.805], [7.866, 0.249, 16.196], [10.406, 10.379, 16.849], [4.602, 4.023, 16.75], [9.806, 3.523, 17.056], [2.031, 7.969, 17.127], [1.986, 8.597, 14.125], [6.387, 1.654, 14.015], [2.872, 9.0, 15.682], [4.81, 7.142, 18.73], [3.564, 3.633, 14.238], [6.126, 5.276, 15.007], [-0.065, 5.171, 15.978], [5.699, 9.733, 15.438], [9.681, 1.867, 15.041], [6.859, 10.384, 14.133], [9.644, 1.72, 11.39], [5.505, 3.395, 14.619], [2.416, 4.884, 13.682], [5.616, 4.139, 12.571], [0.41, 5.104, 19.081], [5.933, 6.788, 13.005], [1.975, 4.647, 15.904], [7.636, 8.231, 14.951], [0.349, 5.071, 13.813], [0.33, 6.756, 17.086], [2.846, 4.35, 18.469], [6.217, 7.028, 17.135], [3.423, 8.814, 18.606], [7.083, 3.142, 16.275], [10.232, 10.417, 14.938], [7.385, 6.587, 14.23]]}, "run_times": ["melt and quench of 2 cells with the learned potential PET-MAD, 64 runs (180 atoms): 2,268 to 5,567 s each on 4 vCPUs (AMD EPYC, Intel Xeon).", "r²SCAN relaxation, 128 runs (180 atoms): 93 to 1,139 s each on 16 vCPUs (AMD EPYC, Intel Xeon).", "HSE06 single point, 4 runs (180 atoms): 490 to 1,133 s each on 16 vCPUs (AMD EPYC, Intel Xeon)."]}